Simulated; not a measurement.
{"property": "adsorption energy", "adsorbate": "Hf(NMe2)4", "adsorbate_name": "tetrakis(dimethylamido)hafnium", "adsorbate_formula": "C8H24HfN4", "surface": "bare rutile TiO₂(110)", "series": ["Adsorption of compounds of Hf on bare rutile TiO₂(110), changing the ligands", "Adsorption of the compounds M(NMe2)4 on bare rutile TiO₂(110), changing the central atom M", "Adsorption of Hf(NMe2)4 on the bare (110) faces of rutile oxides, changing the metal", "Adsorption of Hf(NMe2)4 on bare TiO₂ and SrTiO₃, changing the form and face", "Adsorption of Hf(NMe2)4 on rutile TiO₂(110), changing how the surface is ended"], "definition": "The energy of the slab with one adsorbate, less those of the relaxed clean slab and the free adsorbate, so that a negative one means binding. It has no zero-point, thermal or spin–orbit term.", "method": "Plane-wave PAW DFT, with a dipole correction and Gaussian smearing of 0.01 eV, extrapolated to none. r²SCAN+rVV10 relaxed the slabs at a cutoff of 570 eV with a shifted 2×2 mesh. rev-vdW-DF2, RPBE-D3 and HSE06-D3 are self-consistent single points on those structures, at 510 eV. D3 is the dftd3 library's, with zero damping for RPBE and Becke–Johnson damping for HSE06. The free adsorbate is in a box, at Γ, relaxed from a conformer that the learned potential OrbMol chose. The DFT code's cutoffs are the middle of a smooth edge, and its single points have its search for lower electronic states. The slab's runs have no spin, and that with the adsorbate was tested for a magnetic state. This state may have a partly filled band, so it and the clean slab also had single points with a shifted 4×4 mesh. Those move its energy in r²SCAN+rVV10 only by 0.00 eV, and the first mesh's values are kept.", "slab": "The slab was cut from the bulk crystal, with 3 trilayers, of which the lowest is held. Its back has split water, which stands in for the crystal below. Its cell has 78 O, 12 H and 36 Ti, and one adsorbate on one side, which is 0.87 per nm².", "search": "The learned potential PET-MAD with D3 and another learned potential proposed poses from 240 starts and 48 further moves. DFT took a few steps in 13 trials, and went on to relax 3. The search was for the whole molecule, and didn't look for its reactions, whose products may lie much lower. Starts were put in contact, so a barrier may lie between the gas and a structure here.", "known_errors": "Against 25 measured energies of small molecules on bare MgO, TiO₂ and ZnO, r²SCAN+rVV10 passed our check. It missed them by 0.12 eV on average (20% of their mean), always binding too strongly, and changes between like cases by 0.08 eV (23%). The other methods' errors in the energies were 9% in rev-vdW-DF2, 17% in RPBE-D3, 24% in HSE06-D3 and 19% in ωB97M-V. None of those adsorbates had Hf, so this case counts as unchecked. In 76 adsorptions of molecules on silicon and, less often, its oxide and nitride, mostly weak ones, the mean differences from our values corrected to CCSD(T) were 8% (0.05 eV) for r²SCAN+rVV10, 10% for rev-vdW-DF2, 12% for ωB97M-V, 15% for RPBE-D3 and 17% for HSE06-D3. In 70 random cases, two searches that were at least as thorough as this one differed by over 0.05 eV in five (by up to 1.2 eV, or about 50%), and in a sixth only one of them found a minimum with the molecule whole. So a lower structure is missed in a few per cent or more. In 25 cases, 1.3 to 2 times the area moved the energy by 0.02 eV on average (1%), and 0.19 at most. In 27 cases on nine crystalline faces, a slab half as thick again moved it by 0.01 eV on average (1%) and 0.08 at most, but on rutile TiO₂(110) the thickness moved it by up to 0.3 eV (12%).", "notes": ["Binding on this face swings with the number of layers. On the bare slab, split water is bound about 0.1 eV (8%) more strongly than the mean for six and seven layers, and NH₃ within 2% of it. The slab's highest filled level lies in its lower half, about 0.3 eV inside the upper half's gap."], "doubts": ["Some of these results are doubtful; see the notes after them."], "adsorption_energy_eV": {"r²SCAN+rVV10": -2.68, "rev-vdW-DF2": -2.1, "RPBE-D3": -2.07, "HSE06-D3": -2.81}, "agreement": "The 4 functionals agree on the sign. They span 0.74 eV, or 28% of r²SCAN+rVV10's value.", "lower_product_from_another_start": {"about": "So in r²SCAN+rVV10 the whole adsorbate is at best metastable. The barrier to this wasn't calculated and may be high, and other products may lie lower.", "binding": "It is split into C6H18HfN3 (bonded to the surface's O and Ti) and C2H6N (bonded to the surface's Ti). Within the adsorbate 1 Hf–N bond opened. Within the slab 1 Ti–O bond opened.", "energy_from_the_same_zero_eV": {"r²SCAN+rVV10": -4.21, "rev-vdW-DF2": -3.54, "RPBE-D3": -3.51, "HSE06-D3": -4.53}}, "in_r²SCAN+rVV10": {"geometry": {"about": "A bond here is a distance within 0.4 Å of the sum of two covalent radii, or 0.3 Å with H.", "binding": "Its Hf is bonded to 3 O of the surface; 2 of its N are each bonded to 1 Ti of the surface.", "bonds_to_the_surface": {"adsorbate Hf (which had bonds to 4 N) to surface O (which had bonds to 2 Ti)": {"ang": [2.17, 2.2], "bond_index_ICOBI": [0.5, 0.47]}, "adsorbate N (which had bonds to 2 C and 1 Hf) to surface Ti (which had bonds to 5 O)": {"ang": [2.1, 2.12], "bond_index_ICOBI": [0.62, 0.61]}, "adsorbate Hf (which had bonds to 4 N) to surface O (which had bonds to 3 Ti)": {"ang": [2.6], "bond_index_ICOBI": [0.16]}}, "height_of_its_lowest_N_over_the_outermost_O_ang": 1.03, "its_most_changed_bonds_free_and_adsorbed_ang": {"Hf–N": [[2.034, 2.409], [2.034, 2.407], [2.034, 2.09], [2.035, 2.08]], "C–N": [[1.445, 1.482], [1.449, 1.481], [1.445, 1.471], [1.449, 1.472]], "C–H": [[1.096, 1.078], [1.096, 1.082], [1.092, 1.079], [1.101, 1.112]]}, "largest_move_in_the_slab_but_for_H_ang": {"Ti": 0.4}, "shortest_distance_to_its_periodic_images_ang": 3.79}, "parts_of_the_energy_eV": {"straining_the_slab": 3.02, "straining_the_adsorbate": 4.12, "between_its_periodic_images_without_the_slab": -0.04, "joining_the_two_in_those_shapes": -9.78}, "rVV10's_term_within_the_whole_eV": -1.25, "bader_charges_e": {"net_on_the_adsorbate's_atoms": 0.45, "at_its_closest_bonds_before_and_after": {"surface O (which had bonds to 2 Ti)": [-1.04, -1.21], "adsorbate N (which had bonds to 2 C and 1 Hf)": [-1.27, -1.23], "surface Ti (which had bonds to 5 O)": [2.33, 2.33], "adsorbate Hf (which had bonds to 4 N)": [2.4, 2.55]}}, "dipole_of_the_free_adsorbate_debye": 0.01, "shift_of_the_vacuum_level_on_adsorption_eV": -0.95, "structure": {"about": "In Å, from the slab's nearest atom, with z along the outward normal.", "cell_ang": [[10.972, 0.0, 0.0], [3.312, 10.46, 0.0], [0.0, 0.0, 34.0]], "adsorbate": ["Hf 2.40 -0.79 2.38", "C 4.19 1.82 2.60", "N 2.83 1.57 2.10", "C 2.00 2.61 2.74", "H 4.60 2.75 2.19", "H 4.17 1.95 3.69", "H 4.89 1.02 2.37", "H 1.73 2.34 3.76", "H 1.10 2.81 2.19", "H 2.56 3.56 2.76", "C 4.72 -2.00 3.78", "N 3.51 -2.40 3.11", "C 3.41 -3.82 3.00", "H 5.62 -2.31 3.22", "H 4.77 -0.92 3.90", "H 4.80 -2.44 4.79", "H 2.47 -4.11 2.53", "H 3.46 -4.30 3.99", "H 4.24 -4.27 2.41", "C 2.41 0.58 5.41", "N 2.06 -0.38 4.39", "C 1.49 -1.55 5.04", "H 2.95 1.43 5.01", "H 3.04 0.11 6.18", "H 1.52 0.97 5.93", "H 1.19 -2.32 4.33", "H 2.21 -2.01 5.73", "H 0.60 -1.28 5.63", "C -0.55 0.73 2.82", "N 0.04 -0.40 2.06", "C -0.71 -1.56 2.55", "H -0.27 1.69 2.41", "H -1.65 0.67 2.76", "H -0.24 0.67 3.86", "H -0.27 -2.51 2.27", "H -0.80 -1.52 3.63", "H -1.75 -1.54 2.16"], "nearest_atoms_of_the_slab": ["Ti 0.00 0.00 0.00", "O 0.42 4.45 1.03", "Ti 2.47 1.74 0.02", "O 1.85 -2.39 1.02", "O -0.45 -4.31 1.04", "O 4.13 -0.72 1.02", "O 6.67 0.89 1.05", "O -1.94 2.70 1.03", "O 0.48 1.89 0.05", "O -0.50 -1.87 -0.22", "O 1.94 -0.11 -0.09", "O 4.37 1.69 -0.21", "O 4.30 -3.31 -0.08", "Ti 5.50 0.03 -0.03", "Ti -2.39 -1.68 -0.42", "Ti 0.71 -3.45 -0.05", "Ti 4.74 3.57 -0.42", "O -1.94 0.14 -0.01", "O 2.87 3.66 0.01", "O 1.94 -5.04 -0.03", "Ti -0.72 3.50 -0.06", "Ti 3.84 -5.22 -0.40", "Ti 3.17 -1.80 -0.37", "O 5.74 -5.29 -0.07", "O 6.66 3.41 -0.08", "O -2.83 -3.55 -0.09", "Ti -3.11 1.79 -0.03", "Ti 1.65 5.26 -0.03"]}}, "orbital_levels_from_the_vacuum_eV": {"about": "A thin slab's edges differ from a thick crystal's, and may be those of either face. An empty level within 1.2 eV of the vacuum is left out.", "r²SCAN+rVV10": {"clean_slab_over_the_whole_zone": {"highest_filled": -7.53, "lowest_empty": -5.3}, "free_adsorbate": {"highest_filled": -4.74}, "clean_slab_on_the_mesh": {"highest_filled": -7.59, "lowest_empty": -5.22}, "with_the_adsorbate_on_the_mesh": {"highest_filled": -4.28, "lowest_empty": -4.24, "shares_of_those_on_the_adsorbate": [0.93, 0.01]}}, "HSE06": {"clean_slab_over_the_whole_zone": {"highest_filled": -8.26, "lowest_empty": -4.88}, "free_adsorbate": {"highest_filled": -5.38}, "clean_slab_on_the_mesh": {"highest_filled": -8.33, "lowest_empty": -4.82}, "with_the_adsorbate_on_the_mesh": {"highest_filled": -4.78, "lowest_empty": -4.08, "shares_of_those_on_the_adsorbate": [0.96, 0.0]}}}, "notes_on_the_results": {"doubts": ["It counts as whole, but has 2 Hf–N bonds stretched by over 18%, and so has gone part of the way to a reaction.", "With the adsorbate the slab has little or no gap in r²SCAN+rVV10, so the energy may depend more than usual on the cell, the mesh and the functional."]}, "runs_below": "They are those on the slab with its adsorbate, and any that ran out of memory. The references' had like inputs, and are left out with their warnings. The first steps were stopped after six on purpose, which the DFT code can call a failure.", "run_times": ["run in the DFT code that needed more memory: 73 s on 8 vCPUs (AMD EPYC).", "relaxations with a learned potential, and not DFT (163 atoms): 72 s on one shared H100.", "search for poses with the learned potential PET-MAD-S 1.6.0 and D3 (163 atoms): 2,777 s on 16 vCPUs (AMD EPYC).", "r²SCAN+rVV10 first steps from several poses in the DFT code, 4 runs (163 atoms): 951 to 1,942 s each on 8 vCPUs (AMD EPYC, Intel Xeon).", "r²SCAN+rVV10 relaxation, 3 runs (163 atoms): 430 to 1,090 s each on 8 vCPUs (AMD EPYC).", "r²SCAN+rVV10 single point, 3 runs (163 atoms): 542 to 1,504 s each on 16 vCPUs (AMD EPYC).", "rev-vdW-DF2 and RPBE single points, 2 runs (163 atoms): 168 to 196 s each on 8 vCPUs (AMD EPYC).", "HSE06 single point (163 atoms): 32 s on one H200.", "HSE06 single point (163 atoms): 34 s on one H100.", "ωB97M-V single point (163 atoms): 93 s on one H200."]}